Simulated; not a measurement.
{"formula": "Zn2PAt", "space_group": "I-42d", "property": "refractive index and optical absorption", "method": {"name": "r²SCAN with spin–orbit coupling, by independent particles, with the shift that would give HSE06's gap without the coupling, and without excitons, local fields or phonons", "program": "dft", "known_error": "In our tests it missed 15 measured gaps of compounds of Tl, Pb or Bi by 0.4 eV on average, mostly too low, and eight refractive indices were 4% too high."}, "notes": ["Each transition is smeared by 0.1 eV, which limits how well an onset is placed.", "The remaining notes are on the crystal's structure and ground state.", "Nearly all the compounds of At from which the hull is built are copies of like elements' compounds, so a missing competing phase is likelier than usual.", "Spin–orbit coupling, left out unless a result names it, is strong in At. In our r²SCAN tests it raised four astatides' formation energies by 0.2 eV per At atom, lowered KAtF₄'s by as much, and narrowed the astatides' gaps by up to 0.9 eV.", "The gap in r²SCAN+rVV10 is typically 20 to 30% too narrow, by our tests.", "With spin–orbit coupling a gap in r²SCAN+rVV10 is usually too narrow, so it needn't be nearer the real one than the gap without."], "caution": "Some of these results are doubtful; see the notes after them.", "structure": {"cell": {"a": 6.008, "c": 11.649}, "sites": [["Zn", "8d", 0.1526, 0.25, 0.125], ["P", "4a", 0, 0, 0], ["At", "4b", 0, 0, 0.5]], "relaxed_in": "r²SCAN+rVV10", "starting_structure": "a guess, made by putting other elements into another crystal's structure, with its cell estimated from like compounds, by learned potentials and a fit to DFT's volumes"}, "values": {"refractive_index_at_long_wavelengths": 2.73, "electronic_permittivity": 7.47, "refractive_index_at_589_nm": 3.06, "refractive_index_at_589_nm_by_polarisation": {"across c": 3.1, "along c": 2.99}, "birefringence_at_long_wavelengths": 0.068, "birefringence_at_589_nm": 0.108, "abbe_number": null, "onset_of_direct_absorption_at_1_per_μm_eV": 1.86, "onset_above_band_gap_eV": 0.1, "onset_of_direct_absorption_at_10_per_μm_eV": 3.07, "direct_absorption_at_589_nm_per_μm": 2.7, "efficiency_of_an_ideal_solar_cell_0.5_μm_thick_by_direct_absorption_percent": 24.0}, "ground_state": {"method": "r²SCAN+rVV10", "program": "dft", "energy_above_hull_meV_per_atom": 0, "magnetic_order": "none"}, "notes_on_the_results": {"notes": ["Every transition is moved up by 0.39 eV, which without the coupling would make the least direct gap 2.18 eV, as in HSE06. The coupling narrows r²SCAN's least direct gap by 0.42 eV, to 1.37 eV, which the shift makes 1.76 eV. It narrows r²SCAN's band gap by 0.42 eV, and the same change turns the 2.18 eV in HSE06 into 1.76 eV.", "Some polarisation reaches 1 per μm at 1.84 eV, and at 1.94 eV all of them do, a spread of 0.10 eV. By axis, it is first reached at 1.84 eV across c and 1.94 eV along c.", "Up to 9 eV, the mean ε₂, smoothed by 0.1 eV, has a peak of 14 at 4.7 eV.", "Light of 589 nm lies above the direct gap, so the index there is the real part of a complex one, which we haven't tested and which can change fast with the wavelength. The mean index rises by 0.1569 from 656 to 486 nm, for an Abbe number of 13.1, which doesn't count, since the crystal absorbs at or near those wavelengths.", "Sunlight (AM1.5G) offers 20.7 mA/cm² above the band gap of 1.76 eV, of which a film 500 nm thick on a mirror, with no reflection at its front, absorbs 17.9. With only the radiative loss of a perfect absorber with that gap, a film's efficiency would be 24.0%.", "Without the coupling, by the same functional and shift, absorption would reach 1 per μm at 2.25 eV, which is 0.07 eV above its band gap of 2.18 eV; the spread between polarisations would be 0.25 eV; the index at 589 nm would be 2.96; a film's efficiency would be 16.6%."]}, "run_times": {"this_property": ["r²SCAN single point, 2 runs (8 atoms): 16 s (75 k-points) and 29 s (200 k-points) on 4 vCPUs (Intel Xeon).", "r²SCAN single point with band energies, 2 runs (8 atoms, 75 k-points): 13 s (bands at 10 k-points) and 46 s (bands at 49 k-points) on 4 vCPUs (Intel Xeon).", "HSE06 single point with band energies (8 atoms, 75 k-points, bands at 4 k-points): 24 s on 16 vCPUs (AMD EPYC).", "r²SCAN+SOC single point with band energies (8 atoms, 75 k-points, with a search for the band edges over many further k-points): 88 s on 16 vCPUs (Intel Xeon).", "r²SCAN+SOC single point with independent-particle optics (8 atoms, 75 k-points, 9,375-point k-mesh for the optics, 78 empty bands): 35 min on 32 vCPUs (Intel Xeon).", "r²SCAN single point with independent-particle optics (8 atoms, 75 k-points, 9,375-point k-mesh for the optics, 39 empty bands): 3.8 min on 16 vCPUs (AMD EPYC).", "r²SCAN single point with independent-particle optics (8 atoms, 75 k-points, 39 empty bands, k·p interpolation between the k-points): 2.7 min on 4 vCPUs (Intel Xeon).", "Together these used 21 vCPU-hours."]}}